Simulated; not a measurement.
{"formula": "CaRu2B2", "space_group": "C2/c", "property": "relaxed structure and formation energy", "method": {"name": "r²SCAN", "program": "dft", "known_error": "On alloys and other crystals with few anions or none in our tests, it missed measured formation enthalpies by 0.05 eV per atom and volumes by 1.5% on average. Its competing phases and elements may have used any of our builds. Put on one zero, their energies agreed within 0.13 meV per atom in nine of ten, but about one magnetic run in fifty ended in another state."}, "notes": ["DFT took every step of the relaxation. No distortion of lower symmetry was looked for, except any that an order of spins or orbitals brings, so the crystal may be unstable against one.", "The hull is built from a list of measured and predicted phases of these elements, in the same method. Most of those were relaxed by a learned potential and then loosely by DFT, which in a few left the potential's cell as it was.", "In our tests the cohesive energies of 22 transition metals missed by 0.4 eV per atom on average, and a compound carries its elements' errors in proportion.", "The states at the Fermi level are averaged over about 0.1 eV.", "A label such as B1 counts that element's sites, in the structure's order.", "The formation energy is relative to fcc Ca, hcp Ru and α-rhombohedral B."], "caution": "Some of these results are doubtful; see the notes after them.", "structure": {"cell": {"a": 5.873, "b": 9.815, "c": 5.697, "beta": 120.96}, "sites": [["Ca", "4e", 0, 0.1044, 0.25], ["Ru", "8f", 0.1087, 0.3598, 0.028], ["B", "4e", 0, 0.4851, 0.25], ["B", "4e", 0, 0.8172, 0.25]], "relaxed_in": "r²SCAN", "before_relaxation": {"source": "a calculated one from the Alexandria database", "space_group": "C2/c", "cell": {"a": 5.903, "b": 9.884, "c": 5.723, "beta": 120.86}, "sites": [["Ca", "4e", 0, 0.1038, 0.25], ["Ru", "8f", 0.1083, 0.3593, 0.0289], ["B", "4e", 0, 0.4858, 0.25], ["B", "4e", 0, 0.817, 0.25]]}}, "values": {"formation_energy_eV_per_atom": -0.411, "energy_above_hull_meV_per_atom": 10, "cohesive_energy_eV_per_atom": 5.82, "band_gap_eV": 0.0, "states_at_fermi_level_per_eV_per_atom": 0.41, "unenhanced_sommerfeld_coefficient_mJ_per_K2_per_mol_of_atoms": 0.97, "density_g_per_cm3": 6.22, "volume_Å3_per_atom": 14.08, "magnetic_order": "none", "dimensions_of_bonding": 3, "is_polar": false, "nearest_neighbours_Å": {"Ru–B": 2.02, "Ca–B": 2.82}, "neighbours": {"Ca": "7 B at 2.82 to 3.16 Å, 8 Ru at 3.02 to 3.41 Å and 2 Ca at 3.51 Å [2 more B at 3.60 Å]", "Ru": "4 B at 2.02 to 2.21 Å, 3 Ru (1 at 2.74, 1 at 2.84 and 1 at 2.98 Å) and 4 Ca at 3.02 to 3.41 Å [1 more Ru at 3.37 Å]", "B1": "4 Ru (2 at 2.05 and 2 at 2.09 Å) and 4 Ca (2 at 2.98 and 2 at 3.16 Å)", "B2": "4 Ru (2 at 2.02 and 2 at 2.21 Å) and 3 Ca (1 at 2.82 and 2 at 2.95 Å)"}, "lowest_mixture_of_other_formulas": [{"formula": "Ca2Ru7B8", "space_group": "P4_2/m", "share_of_atoms": 0.567, "formation_energy_eV_per_atom": -0.455, "structure_is_by_analogy": true}, {"formula": "CaRuB", "space_group": "P4/nmm", "share_of_atoms": 0.4, "formation_energy_eV_per_atom": -0.36, "structure_is_from": "Alexandria"}, {"formula": "Ru", "share_of_atoms": 0.033}], "energy_above_that_mixture_meV_per_atom": -9}, "notes_on_the_results": {"notes": ["Started from a learned potential's guess instead, DFT relaxes the crystal into another form, which isn't clearly lower.", "The crystal lies 10 meV per atom above another structure of this formula, one from Alexandria in space group I4/mmm. That structure has a formation energy of −0.421 eV per atom and 15.5 Å³ per atom, and is listed with 5 atoms in its primitive cell. On its own mesh of k-points, that structure's gap is zero in r²SCAN.", "No lower state came from starting with parallel or opposed spins."]}, "run_times": {"relaxation_and_ground_state": ["The learned potential PET-MAD, first guess at the structure, which DFT may not use (10 atoms): 19 s on 4 vCPUs (AMD EPYC).", "r²SCAN single point, 6 runs (10 atoms): from 11 s (216 k-points, light settings) to 13 s (256 k-points, light settings) on 4 vCPUs (AMD EPYC), summing to 72 s.", "r²SCAN single point, 17 runs: from 8 s (10 atoms, 240 k-points, spin-polarised, light settings) to 23 s (20 atoms, 128 k-points, spin-polarised, light settings) on 16 vCPUs (AMD EPYC), summing to 3.5 min.", "r²SCAN relaxation, 4 runs (10 atoms): from 11 s (256 k-points, 4 steps) to 17 s (9×9×9 k-mesh, 3 steps) on 16 vCPUs (AMD EPYC), summing to 58 s.", "r²SCAN relaxation (10 atoms, 96 k-points, 6 steps): 14 s on 4 vCPUs (AMD EPYC).", "r²SCAN single point with band energies (10 atoms, 7×7×7 k-mesh, bands at 438 k-points): 11 s on 16 vCPUs (AMD EPYC).", "Together these used 82 vCPU-minutes."]}}